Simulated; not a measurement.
{"formula": "Fr2Hg2F7", "space_group": "C2/m", "property": "electric field gradients and quadrupole couplings", "method": {"name": "r²SCAN", "program": "dft", "known_error": "These runs use's own PAW data, which differ from the ground state's."}, "notes": ["The gradients are for atoms at rest. Vzz is the tensor's principal value of largest size. A coupling is the size of eQVzz/h, for the isotope's tabulated quadrupole moment Q (Stone, IAEA, INDC(NDS)-0833, 2021). A site's number counts its element's sites in the structure's order.", "Spin–orbit coupling is left out, which can move the gradients at and beside Hg. In our tests it moved some heavy elements' by next to nothing, and Bi's in Bi₂Se₃ by over half.", "We haven't compared a gradient at Fr and Hg with measurement, so the known error doesn't cover it.", "The remaining notes are on the crystal's structure and ground state.", "Nearly all the compounds of Fr from which the hull is built are copies of like elements' compounds, so a missing competing phase is likelier than usual."], "caution": "Some of these results are doubtful; see the notes after them.", "values": {"sites": {"Fr": {"Vzz_1e21_V_per_m2": 7.55, "asymmetry": 0.06}, "Hg": {"Vzz_1e21_V_per_m2": -22.6, "asymmetry": 0.07, "Vzz_axis": "towards a neighbouring F", "isotope": "201Hg", "quadrupole_coupling_size_MHz": 211, "highest_NQR_line_MHz": 106}, "F1": {"Vzz_1e21_V_per_m2": 8.48, "asymmetry": 0.07}, "F2": {"Vzz_1e21_V_per_m2": 18.4, "asymmetry": 0.01}, "F3": {"Vzz_1e21_V_per_m2": 17.9, "asymmetry": 0.0}, "F4": {"Vzz_1e21_V_per_m2": 16.9, "asymmetry": 0.22}}}, "structure": {"cell": {"a": 15.189, "b": 4.521, "c": 7.297, "beta": 114.71}, "sites": [["Fr", "4i", 0.4105, 0, 0.6414], ["Hg", "4i", 0.1526, 0, 0.9765], ["F", "2a", 0, 0, 0], ["F", "4i", 0.089, 0, 0.6711], ["F", "4i", 0.2156, 0, 0.2834], ["F", "4i", 0.3392, 0, 0.0225]], "relaxed_in": "r²SCAN", "starting_structure": "a guess, made by putting other elements into another crystal's structure, with its cell estimated from like compounds, by learned potentials and a fit to DFT's volumes"}, "ground_state": {"method": "r²SCAN", "program": "dft", "energy_above_hull_meV_per_atom": 19, "magnetic_order": "none", "kind_of_order_is_decided_in_this_method": false}, "notes_on_the_results": {"notes": ["At Fr, F1, F2, F3 and F4, a coarser mesh of k-points may change the gradient by up to a quarter, or by 0.04 × 10²¹ V/m² where it is small.", "The remaining notes are on the crystal's structure and ground state.", "The crystal's relaxation began in space group P-1 with 11 atoms in the primitive cell, and ended within 0.03 Å of the higher symmetry of space group C2/m.", "By the formula's charges, there are holes on its Hg or its anions, which r²SCAN may spread too far. So the real crystal may have moments or a gap, as most other salts with such holes do in our calculations."]}, "run_times": {"this_property": ["r²SCAN single point with electric field gradients (11 atoms, 896 k-points): 52 s on 16 vCPUs (Intel Xeon).", "r²SCAN single point with electric field gradients on a coarser k-mesh as a check (11 atoms, 432 k-points): 81 s on 4 vCPUs (Intel Xeon).", "Together these used 19 vCPU-minutes."]}}